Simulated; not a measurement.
{"formula": "Rb3PuV2O8", "space_group": "P-3m1", "property": "magnetic ground state among collinear orders", "method": {"name": "r²SCAN+U (U = 1 eV on Pu and 1 eV on V)", "program": "dft", "known_error": "Our tests don't give its error for the magnetic order of a compound of Np or Pu, and it can choose the wrong order, or give one to a crystal that really has none."}, "notes": ["The moments are spins alone, and a site's is that within a sphere whose radius is about 0.4 of its atom's shortest bond.", "The values with spin–orbit coupling rest on a further run, with no atom moved and the spins started along c. All the others leave it out. A small change in an actinide's spin doesn't show that the coupling matters little.", "The moments on plutonium are the spins alone, without the orbital moment, which opposes the spin and is usually as large or larger. The real moments on plutonium, and their order, may be quite different, or they may vanish. With five 5f electrons plutonium's real moment is about 1 μB at most, and with six it is zero, so a larger spin here doesn't mean a larger real moment.", "With spin–orbit coupling a gap in r²SCAN+U is usually too narrow, so it needn't be nearer the real one than the gap without."], "caution": "Some of these results are doubtful; see the notes after them.", "structure": {"cell": {"a": 6.083, "c": 7.903}, "sites": [["Rb", "1a", 0, 0, 0], ["Rb", "2d", "1/3", "2/3", 0.3045], ["Pu", "1b", 0, 0, 0.5], ["V", "2d", "1/3", "2/3", 0.7525], ["O", "2d", "1/3", "2/3", 0.9611], ["O", "6i", 0.1782, 0.8218, 0.6767]], "relaxed_in": "r²SCAN+U (U = 1 eV on Pu and 1 eV on V)", "starting_structure": "a calculated one from the Alexandria database"}, "values": {"magnetic_order": "ferromagnetic", "kind_of_order_is_decided_in_this_method": false, "net_moment_μB_per_formula_unit": 5.0, "magnetisation_T": 0.23, "site_moments_μB": {"Pu": 4.35, "V": 0.04}, "with_spin_orbit": {"sizes_of_spin_moments_μB": {"Pu": 4.19}, "net_spin_moment_μB_per_formula_unit": 4.85}, "without_it_on_the_same_k_points": {"sizes_of_spin_moments_μB": {"Pu": 4.35}, "net_spin_moment_μB_per_formula_unit": 5.0}, "list_of_orders": [{"order": "parallel spins", "energy_meV_per_magnetic_atom": 0}, {"order": "spins opposed in none of the Pu–Pu pairs at 6.07 Å, none at 6.09 Å and all at 7.90 Å", "energy_meV_per_magnetic_atom": 0.0}, {"order": "spins opposed in none of the Pu–Pu pairs at 6.07 Å, all at 6.09 Å and all at 7.90 Å", "energy_meV_per_magnetic_atom": 0.2}, {"order": "spins opposed in none of the Pu–Pu pairs at 6.07 Å, all at 6.09 Å and none at 7.90 Å", "energy_meV_per_magnetic_atom": 0.2}, {"order": "spins opposed in all of the Pu–Pu pairs at 6.07 Å, half at 6.09 Å and all at 7.90 Å", "energy_meV_per_magnetic_atom": 0.6}]}, "ground_state": {"method": "r²SCAN+U", "program": "dft", "energy_above_hull_meV_per_atom": 9}, "notes_on_the_results": {"notes": ["By their coarse meshes of k-points, the list's energies can be several meV off.", "The lowest orders that were compared lie within 1 meV per magnetic atom of each other, so in this method the crystal would order only below about 10 K, if at all, unless other pairs of spins couple more strongly.", "The magnetic order is undecided, since the lowest states are too close to rank with confidence. One of them has opposed spins and no net moment, and the values are for another.", "This is the lowest state found from six collinear starts. The list's distances and energies, per Pu, are from rougher runs with fewer k-points, on the structure relaxed from parallel spins. With the full k-points, and relaxed only where that promised a gain, the best other state lies within 0.1 meV per Pu of it. The gap depends on the order: in r²SCAN+U and on the same k-points, another state, with opposed spins and no net moment, has a gap that is 0.05 eV wider. In the rougher runs, an opposed order at +0.6 meV per Pu has a gap in r²SCAN+U that is 0.11 eV wider than parallel spins'. The list leaves out further states, from +0.6 up.", "An order of the f orbitals strains the crystal by up to 0.3% and shifts atoms by up to 0.02 Å, which is averaged out in the structure that is given. Before that averaging, Pu has 6 O (4 at 2.33 and 2 at 2.36 Å).", "The electrons with a U may settle in several states, and this is the lowest that a search found in this cell. The orbitals with a U have less symmetry than the starting structure, and the atoms were free to follow. A run that starts from free atoms' orbitals, with high parallel spins, ends instead in a metal. That lies 24 meV per atom above the lowest state that a search of the orbitals finds, with both on a starting guess that a learned potential had relaxed and DFT hadn't."]}}